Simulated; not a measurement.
{"formula": "Sc4Ge2O", "space_group": "I4/mmm", "property": "electric field gradients and quadrupole couplings", "method": {"name": "r²SCAN", "program": "dft", "known_error": "In our tests on 74 crystals, none a known magnet or with a U, 83 quadrupole couplings lay typically 10% from the measured ones, but small ones can be far off, and in four salts with nearly degenerate d orbitals Fe's Mössbauer splittings were mostly 1.6 to 3 times too large."}, "notes": ["The gradients are for atoms at rest. Vzz is the tensor's principal value of largest size. A coupling is the size of eQVzz/h, for the isotope's tabulated quadrupole moment Q (Stone, IAEA, INDC(NDS)-0833, 2021). A site's number counts its element's sites in the structure's order.", "The gradients are those of the magnetic state, whose order, uneven filling of the orbitals or slight distortion can give a site a gradient or an asymmetry that the structure's symmetry forbids. Where it makes a site's atoms differ, the largest is given. An NQR line leaves out the hyperfine field of that order, which would split it.", "The remaining notes are on the crystal's structure and ground state.", "r²SCAN can give a metal moments that are too large, or that the real one lacks, and can choose the wrong order."], "caution": "Some of these results are doubtful; see the notes after them.", "structure": {"cell": {"a": 4.156, "c": 14.691}, "sites": [["Sc", "4c", 0, 0.5, 0], ["Sc", "4e", 0, 0, 0.1728], ["Ge", "4e", 0, 0, 0.3618], ["O", "2a", 0, 0, 0]], "relaxed_in": "r²SCAN", "starting_structure": "a calculated one from the Alexandria database"}, "values": {"sites": {"Sc1": {"Vzz_1e21_V_per_m2": -4.85, "asymmetry": 0.18, "Vzz_axis": "at right angles to c (towards a neighbouring O)", "isotope": "45Sc", "quadrupole_coupling_size_MHz": 25.8, "highest_NQR_line_MHz": 5.51}, "Sc2": {"Vzz_1e21_V_per_m2": -0.94, "asymmetry": 0.0, "Vzz_axis": "along c (along its bonds to Ge and O)", "isotope": "45Sc", "quadrupole_coupling_size_MHz": 5.02, "highest_NQR_line_MHz": 1.08}, "Ge": {"Vzz_1e21_V_per_m2": -3.31, "asymmetry": 0.0, "isotope": "73Ge", "quadrupole_coupling_size_MHz": 15.7, "highest_NQR_line_MHz": 2.61}, "O": {"Vzz_1e21_V_per_m2": 4.02, "asymmetry": 0.0, "isotope": "17O", "quadrupole_coupling_size_MHz": 2.49, "highest_NQR_line_MHz": 0.746}}}, "ground_state": {"method": "r²SCAN", "program": "dft", "energy_above_hull_meV_per_atom": 99, "magnetic_order": "ferromagnetic"}, "notes_on_the_results": {"notes": ["At Ge and O, a coarser mesh of k-points may change the gradient by up to a quarter, or by 0.04 × 10²¹ V/m² where it is small."]}, "run_times": {"this_property": ["r²SCAN single point with electric field gradients, 2 runs (7 atoms, spin-polarised): 36 s (1,728 k-points) and 37 s (3,087 k-points) on 16 vCPUs (AMD EPYC)."]}}